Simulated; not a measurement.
{"formula": "Rb2PbP4O12", "space_group": "I-4", "property": "refractive index and optical absorption", "method": {"name": "r²SCAN by independent particles, moved to HSE06's gap, without excitons, local fields, phonons or spin–orbit coupling", "program": "dft", "known_error": "In our tests on 54 crystals with direct gaps over 1.2 eV, it missed the refractive index measured below the gap by 3% on average, while Abbe numbers were about a quarter too high, and absorption near the edge was often only half the measured."}, "notes": ["The onsets share the error of HSE06's gap. In our tests on 56 compounds of Tl, Pb or Bi, HSE06 without spin–orbit coupling missed the measured gap by 0.5 eV on average, and was usually too wide.", "Coordinates of k are in the reciprocal axes of the conventional cell.", "The remaining notes are on the crystal's structure and ground state.", "The gap in r²SCAN is typically 20 to 30% too narrow, by our tests.", "With spin–orbit coupling a gap in r²SCAN is usually too narrow, so it needn't be nearer the real one than the gap without."], "caution": "Some of these results are doubtful; see the notes after them.", "structure": {"cell": {"a": 7.595, "c": 10.4}, "sites": [["Rb", "4e", 0, 0, 0.1732], ["Pb", "2c", 0, 0.5, 0.25], ["P", "8g", 0.1574, 0.2147, 0.5314], ["O", "8g", 0.0502, 0.8079, 0.5637], ["O", "8g", 0.1224, 0.6891, 0.0438], ["O", "8g", 0.1879, 0.7522, 0.3428]], "relaxed_in": "r²SCAN", "starting_structure": "a guess, made by putting other elements into another crystal's structure, and relaxing or resizing it with learned potentials"}, "values": {"refractive_index_at_long_wavelengths": 1.62, "electronic_permittivity": 2.64, "refractive_index_at_589_nm": 1.64, "refractive_index_at_589_nm_by_polarisation": {"across c": 1.63, "along c": 1.65}, "birefringence_at_long_wavelengths": 0.02, "birefringence_at_589_nm": 0.022, "abbe_number": 56, "onset_of_direct_absorption_at_1_per_μm_eV": 6.81, "onset_above_band_gap_eV": 0.23, "onset_of_direct_absorption_at_10_per_μm_eV": 6.83, "direct_absorption_at_589_nm_per_μm": 0, "efficiency_of_an_ideal_solar_cell_0.5_μm_thick_by_direct_absorption_percent": 0.0}, "ground_state": {"method": "r²SCAN", "program": "dft", "energy_above_hull_meV_per_atom": 0, "magnetic_order": "none"}, "notes_on_the_results": {"notes": ["Every transition is moved up by 0.85 eV, which makes the least direct gap 6.81 eV, as in HSE06. The band gap in HSE06 is 6.58 eV, and without phonons nothing is absorbed between the two.", "The transition across r²SCAN's least direct gap, at the zone-boundary point k = (0, 0, 1), is allowed: its Kane energy 2|p|²/m is 3.77 eV, as a mean over polarisations (5.7 across c and 0.00 along c). That is summed over the 2 transitions within about 0.03 eV of the lowest.", "Up to 14 eV, the mean ε₂, smoothed by 0.1 eV, has peaks of 2.3 at 7.0 eV, 2.1 at 7.7 eV, 2.1 at 8.4 eV and 3.2 at 11.1 eV.", "Spin–orbit coupling, which is left out, narrows the least direct gap by 1.16 eV, and may move the onsets by as much."]}, "run_times": {"this_property": ["HSE06 single point with band energies (19 atoms, 16 k-points, bands at 4 k-points): 21 s on 16 vCPUs (AMD EPYC).", "r²SCAN single point with independent-particle optics (19 atoms, 4×4×4 k-mesh, 129 bands, k·p interpolation between the k-points): 65 s on 4 vCPUs (AMD EPYC).", "r²SCAN single point with independent-particle optics (19 atoms, 4×4×4 k-mesh, 1 k-point for the optics, 42 empty bands): 23 s on 4 vCPUs (AMD EPYC).", "Together these used 11 vCPU-minutes."]}}